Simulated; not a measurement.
{"formula": "BaSrRu2Si2", "space_group": "P4mm", "property": "Mössbauer parameters", "of": {"nucleus": "99Ru"}, "method": {"name": "r²SCAN+rVV10", "program": "dft", "known_error": "In our tests its isomer shifts missed 11 measured ones by 0.06 mm/s on average, of a range of 1.9."}, "notes": ["The parameters are for atoms at rest. Velocities are for the γ ray of 89.4 keV. The coupling is eQVzz, for the excited level's tabulated quadrupole moment Q of +231 mb (Stone, IAEA, INDC(NDS)-0833, 2021).", "The isomer shift is against Ru metal, from the density at the nucleus by a straight line that is fitted to the measured shifts of 11 sites. Four of those are complex ions, which we calculated in salts of our own choice. We haven't compared this nucleus's calculated couplings with measured ones."], "values": {"sites": {"Ru": {"isomer_shift_mm_per_s": -0.32, "quadrupole_coupling_mm_per_s": 0.78, "Vzz_1e21_V_per_m2": 10.1, "asymmetry": 0.05, "Vzz_axis": "along c"}}}, "structure": {"cell": {"a": 4.26, "c": 8.863}, "sites": [["Ba", "1a", 0, 0, 0], ["Sr", "1b", 0.5, 0.5, 0.4257], ["Ru", "2c", 0.5, 0, 0.6994], ["Si", "1a", 0, 0, 0.5844], ["Si", "1b", 0.5, 0.5, 0.8166]], "relaxed_in": "r²SCAN+rVV10", "starting_structure": "a calculated one from the Open Quantum Materials Database"}, "ground_state": {"method": "r²SCAN+rVV10", "program": "dft", "energy_above_hull_meV_per_atom": 2, "magnetic_order": "none"}, "notes_on_the_results": {"notes": ["By Löwdin's projections, Ru's d orbitals hold 7.58 electrons, and dxy + dx²−y² − (dxz + dyz)/2 − dz² is −0.24, with z along the axis of Vzz. These counts move charge from anions to cations, so they compare only between sites with like neighbours, and to about 0.03 electron. A positive imbalance makes Vzz more positive, but uneven p orbitals, which aren't counted, often outweigh it."]}, "run_times": {"this_property": ["r²SCAN+rVV10 single point with electric field gradients (6 atoms, 2,400 k-points): 15 s on 16 vCPUs (AMD EPYC).", "r²SCAN+rVV10 single point with electric field gradients (6 atoms, 1,152 k-points): 34 s on 4 vCPUs (AMD EPYC).", "r²SCAN+rVV10 single point (6 atoms, 512 k-points): 18 s on 4 vCPUs (AMD EPYC).", "Together these used 7.5 vCPU-minutes."]}}